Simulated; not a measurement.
{"formula": "HfTi3O8", "space_group": "P-1", "property": "core-level binding energy in X-ray photoemission", "of": {"line": "Hf 4f7/2"}, "method": {"name": "HSE06 without the valence electrons' spin–orbit coupling, with a core electron taken out of one atom in a supercell of 96 atoms, and the valence electrons relaxed (ΔSCF)", "program": "dft", "known_error": "In our tests without moments, this calculation in HSE06 put 15 measured lines of elements past Ti too low by 0.4 to 2.8 eV, so only differences between one element's crystals should be set against measurements."}, "notes": ["The hole leaves the supercell charged. The DFT code adds 0.34 eV for its periodic images, with the electrons' permittivity of 5.8 to 6.5 that it gives in r²SCAN.", "Counted from the valence band's top, an energy tells as much of that top as of the atom's charge, and a spectrum that is counted from the Fermi level would lie higher.", "The energies are the calculation's own, with no measured line to set their scale. In the supercell, the DFT code's search for a lower state of the electrons was off. Satellites, vibrations and surfaces are left out.", "The remaining notes are on the crystal's structure and ground state.", "The gap in r²SCAN is typically 20 to 30% too narrow, by our tests."], "values": {"binding_energy_from_the_valence_band_top_eV": 13.26, "counted_from": "the valence band's top"}, "structure": {"cell": {"a": 4.891, "b": 5.16, "c": 9.853, "alpha": 91.16, "beta": 90.99, "gamma": 99.23}, "sites": [["Hf", "2i", 0.2148, 0.2923, 0.228], ["Ti", "2i", 0.2172, 0.2761, 0.7245], ["Ti", "2i", 0.2349, 0.7904, 0.5234], ["Ti", "2i", 0.2372, 0.7901, 0.0265], ["O", "2i", 0.0377, 0.0412, 0.3764], ["O", "2i", 0.0461, 0.0427, 0.8702], ["O", "2i", 0.0598, 0.5562, 0.3781], ["O", "2i", 0.0687, 0.5327, 0.881], ["O", "2i", 0.4231, 0.6312, 0.6524], ["O", "2i", 0.4411, 0.1368, 0.5934], ["O", "2i", 0.4409, 0.6567, 0.1605], ["O", "2i", 0.4441, 0.1448, 0.0863]], "relaxed_in": "r²SCAN", "starting_structure": "an ordered model of a disordered alloy, made by putting other elements into a structure from the Materials Project or the Crystallography Open Database and relaxing it with the learned potential PET-OMat"}, "ground_state": {"method": "r²SCAN", "program": "dft", "energy_above_hull_meV_per_atom": 50, "magnetic_order": "none"}, "notes_on_the_results": {"notes": ["The same calculation in plain r²SCAN gives 14.52 eV. Part of that difference is the core's own, and alike in all of the element's crystals."]}, "run_times": {"this_property": ["HSE06 single point (24 atoms, 32 k-points): 39 s on 16 vCPUs (AMD EPYC).", "r²SCAN DFPT permittivity and Born charges with their ground state (24 atoms, 80 k-points, further k-points of its own for the field's response): 34 s on 16 vCPUs (AMD EPYC).", "pydefect, image-charge correction: 1 s on 4 vCPUs (Intel Xeon).", "HSE06 ΔSCF core-level binding energy from a ground state and a spin-polarised core-hole run (96 atoms, 8 k-points): 2.5 h on 32 vCPUs (AMD EPYC).", "r²SCAN single point (24 atoms, 32 k-points): 18 s on 4 vCPUs (AMD EPYC).", "r²SCAN ΔSCF core-level binding energy from a ground state and a spin-polarised core-hole run (96 atoms, 8 k-points): 3.7 min on 16 vCPUs (AMD EPYC).", "Together these used 83 vCPU-hours."]}}